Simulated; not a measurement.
{"formula": "LaRu2Ga2B", "space_group": "P4/mmm", "property": "Mössbauer parameters", "of": {"nucleus": "99Ru"}, "method": {"name": "r²SCAN", "program": "dft", "known_error": "In our tests its isomer shifts missed 11 measured ones by 0.06 mm/s on average, of a range of 1.9."}, "notes": ["The parameters are for atoms at rest. Velocities are for the γ ray of 89.4 keV. The coupling is eQVzz, for the excited level's tabulated quadrupole moment Q of +231 mb (Stone, IAEA, INDC(NDS)-0833, 2021).", "The isomer shift is against Ru metal, from the density at the nucleus by a straight line that is fitted to the measured shifts of 11 sites. Four of those are complex ions, which we calculated in salts of our own choice. We haven't compared this nucleus's calculated couplings with measured ones."], "structure": {"cell": {"a": 4.197, "c": 5.629}, "sites": [["La", "1a", 0, 0, 0], ["Ru", "2e", 0, 0.5, 0.5], ["Ga", "2h", 0.5, 0.5, 0.2373], ["B", "1b", 0, 0, 0.5]], "relaxed_in": "r²SCAN", "starting_structure": "a calculated one from the Alexandria database"}, "values": {"sites": {"Ru": {"isomer_shift_mm_per_s": -0.34, "quadrupole_coupling_mm_per_s": -0.55, "Vzz_1e21_V_per_m2": -7.15, "asymmetry": 0.11, "Vzz_axis": "at right angles to c (towards a neighbouring B)"}}}, "ground_state": {"method": "r²SCAN", "program": "dft", "energy_above_hull_meV_per_atom": 0, "magnetic_order": "none"}, "notes_on_the_results": {"notes": ["By Löwdin's projections, Ru's d orbitals hold 7.33 electrons, and dxy + dx²−y² − (dxz + dyz)/2 − dz² is +0.27, with z along the axis of Vzz. These counts move charge from anions to cations, so they compare only between sites with like neighbours, and to about 0.03 electron. A positive imbalance makes Vzz more positive, but uneven p orbitals, which aren't counted, often outweigh it."]}, "run_times": {"this_property": ["r²SCAN single point with electric field gradients (6 atoms, 3,920 k-points): 9 s on 16 vCPUs (AMD EPYC).", "r²SCAN single point with electric field gradients (6 atoms, 1,936 k-points): 18 s on 4 vCPUs (AMD EPYC).", "r²SCAN single point (6 atoms, 864 k-points): 14 s on 4 vCPUs (AMD EPYC).", "Together these used 4.5 vCPU-minutes."]}}